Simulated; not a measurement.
{"formula": "Pu7AsCl12", "space_group": "R-3", "property": "orbital make-up of the electronic states", "method": {"name": "r²SCAN+U (U = 1 eV on Pu), with Löwdin's projections of the states", "program": "dft", "known_error": "We haven't tested it with a U on an f shell, and without a U another choice of orbitals often changes a share by 10 to 60% of itself, and typically moves a centre by 0.1 eV, or by 0.3 for an early metal's d and 0.7 for a metal's p."}, "notes": ["The DFT code projects the states on free atoms' orbitals, made orthogonal by Löwdin's method, and our own script averages over energy, so counts and shares are approximate.", "A shell's centre is the mean energy of the middle 80% of its filled states, over all its element's atoms, and its marks are the means around their 10% and 90% points. Its count includes its share of the bonds, so a formally empty shell has one too.", "Energies are from the Fermi level, and states are counted down to −12 eV, or −17 for Pu 6d, As 4s, As 4p and Cl 3p. A shell may have gaps between its marks, so its centre is a mean and needn't be a level. Weight in a distant band can pull a mark far out, and the centre too.", "The U lowers the filled states of the shell that it acts on and raises the empty ones, so these figures depend on its size.", "In reality the 5f states of Pu are much changed by spin–orbit coupling and by correlation, which are left out, so their figures are only a rough guide.", "Densities of states are of both spins, and are converged to about 5%, except beside narrow peaks and in dips. Those at the Fermi level are averaged over about 0.1 eV, so beside a steep edge they take in its tail.", "The rest of the states lies in shells that aren't named, such as most elements' outer s, or in no orbital, as between the atoms. Most metals' empty p shells aren't projected on, so their neighbours' counts and shares take in part of that weight.", "The d shell of Pu is wide enough to take in part of the neighbours' states, so its weight in the filled states and at the Fermi level can be too high.", "The remaining notes are on the crystal's structure and ground state.", "The ground state's moments on plutonium are the spins alone, without the orbital moments that spin–orbit coupling brings. The real moments on plutonium, and their order, may be quite different, and in many such metals they vanish.", "r²SCAN+U can choose the wrong magnetic order, or give one to a crystal that really has none."], "caution": "The crystal's structure or ground state is in some doubt; see the notes after the results.", "values": {"filled_shells": {"Pu 6d": {"electrons_per_atom": 1.2, "centre_eV": -5.21, "lower_mark_eV": -7.5, "upper_mark_eV": -1.2}, "Pu 5f": {"electrons_per_atom": 5.8, "centre_eV": -0.93, "lower_mark_eV": -1.6, "upper_mark_eV": -0.3}, "As 4s": {"electrons_per_atom": 1.3, "centre_eV": -10.97, "lower_mark_eV": -11.0, "upper_mark_eV": -10.6}, "As 4p": {"electrons_per_atom": 3.7, "centre_eV": -2.97, "lower_mark_eV": -3.5, "upper_mark_eV": -2.7}, "Cl 3p": {"electrons_per_atom": 5.3, "centre_eV": -5.82, "lower_mark_eV": -6.6, "upper_mark_eV": -5.2}}, "states_at_the_fermi_level_per_eV_per_atom": 0.37, "mean_states_per_eV_per_atom_in_ranges_from_the_fermi_level": {"−1.5 to 0 eV": 1.37, "−0.3 to 0 eV": 0.87, "0 to 0.3 eV": 0.27, "0 to 1.5 eV": 0.52}, "shares_at_the_fermi_level_percent": {"Pu 5f": 88, "Pu 6d": 7, "Cl 3p": 3, "As 4p": 1, "the rest": 1}, "states_at_the_fermi_level_per_eV_per_atom_of_its_element": {"Pu 6d": 0.074, "Pu 5f": 0.92, "As 4s": 0.001, "As 4p": 0.071, "Cl 3p": 0.016}}, "structure": {"cell": {"a": 14.917, "c": 10.36}, "sites": [["Pu", "3a", 0, 0, 0], ["Pu", "18f", 0.0362, 0.1771, 0.3376], ["As", "3b", 0, 0, 0.5], ["Cl", "18f", 0.0279, 0.5797, 0.1548], ["Cl", "18f", 0.0353, 0.1642, 0.8263]], "relaxed_in": "r²SCAN+U (U = 1 eV on Pu)", "starting_structure": "a calculated one from the Alexandria database"}, "ground_state": {"method": "r²SCAN+U", "program": "dft", "energy_above_hull_meV_per_atom": 36, "magnetic_order": "ferromagnetic"}, "notes_on_the_results": {"notes": ["Within 1.5 eV of the Fermi level the density of states, per eV and atom and averaged over about 0.1 eV, is highest (2.63) at −1.35 eV. It stays above half of that from −1.48 to −1.12 eV. Within 1.5 eV of the Fermi level it is lowest (0.10) at +0.90 eV.", "The remaining notes are on the crystal's structure and ground state.", "The lowest calculated mixture of competing phases rests on the fitted energy of Pu, with which that metal's compounds can be off by 1 eV for each of its atoms. Alloys and other metal-rich compounds of Pu are left out in r²SCAN+U, and one of them might lower the mixture.", "The electrons with a U may settle in several states, and this is the lowest that a search found in this cell.", "The crystal comes out as a metal with its U, which suits insulators: a U favours moments, and an order of charges or orbitals that would open a gap can be missed.", "Spin–orbit coupling takes the ground state's density of states at the Fermi level from 0.37 to 0.73 per eV per atom. So large a change may come from a sharp peak, and is then unreliable."]}, "run_times": {"this_property": ["r²SCAN+U single point with density of states (20 atoms, 5×5×5 k-mesh, 8×8×8 k-mesh for the density of states, spin-polarised): 8.3 min on 16 vCPUs (Intel Xeon)."]}}